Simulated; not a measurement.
{"formula": "MgPd4In3", "space_group": "I4/mmm", "property": "optical response and colour of a metal", "method": {"name": "r²SCAN", "program": "dft", "known_error": "In our tests on 21 metals, its reflectance near 633 nm missed the measured one by 4 percentage points in the median, but by 19 to 28 in copper, TiN and AuAl₂, and in an earlier test by 38 in VN."}, "notes": ["The spectrum is that of independent particles, without local fields or spin–orbit coupling. The free electrons' damping isn't calculated, but taken as 0.1 eV. The transitions between bands are smeared by 0.1 eV, and their lifetimes, which would smooth peaks and dips, are left out.", "A reflectance is a flat surface's at normal incidence, and the colour is that of its mirror reflection in daylight. They and ε are means over polarisations. The film is free-standing and has that mean ε, and the sunlight is AM1.5G. The sphere is far smaller than the wavelength, and a value for a range is a mean over photon energy. The dip is the lowest clear local minimum from 390 to 750 nm, and its place is only rough.", "The lowest plasmon is taken as the first energy at which ε₁ rises through zero with an ε₂ under 2, or under 5 if that zero is sharp. The strongest peak of energy loss can lie far higher. Over 8 eV ε₁ often grazes zero, so the plasmon can be many eV wide, and another zero could have counted. Its energy hasn't been tested against measurement."], "values": {"unscreened_plasma_energy_of_free_electrons_eV": 7.67, "least_unscreened_plasma_energy_over_polarisations_eV": 7.54, "polarisation_of_plasmon_and_onset": "none, as they are those of the mean ε", "lowest_plasmon_eV": 11.72, "interband_onset_eV": null, "reflectance_percent": {"450 nm": 35, "550 nm": 41, "633 nm": 74, "650 nm": 79}, "permittivity_at_633_nm": {"ε1": -6.4, "ε2": 3.2}, "dip_in_reflectance": {"wavelength_nm": 410, "reflectance_percent": 34}, "interband_ε2": {"0.5 eV": 25, "0.75 eV": 7.6, "1 eV": 3.2, "1.25 eV": 1.8, "1.5 eV": 1.3, "2 eV": 2.7, "3 eV": 7.1, "5 eV": 5.9}, "plasmonic_quality_−ε1/ε2_at_633_nm": 2.0, "colour_CIELAB": {"L*": 74, "a*": 19, "b*": 14, "C*": 24}, "sunlight_absorbed_by_an_opaque_piece_percent": 27, "daylight_through_a_10_nm_film_percent": 61, "width_of_hyperbolic_range_eV": 0.0, "absorption_of_a_small_sphere_in_water_um2_per_um3": {"400 to 700 nm": 35, "700 to 1350 nm": 1.6}, "mean_interband_ε2_from_800_to_2500_nm": 5.7}, "structure": {"cell": {"a": 4.591, "c": 12.94}, "sites": [["Mg", "2a", 0, 0, 0], ["Pd", "8g", 0, 0.5, 0.1248], ["In", "2b", 0, 0, 0.5], ["In", "4e", 0, 0, 0.2482]], "relaxed_in": "r²SCAN", "starting_structure": "a calculated one from the Alexandria database"}, "ground_state": {"method": "r²SCAN", "program": "dft", "energy_above_hull_meV_per_atom": 2, "magnetic_order": "none"}, "notes_on_the_results": {"notes": ["The free electrons' plasma energy is 7.67 eV (7.7 across c and 7.5 along c). The mean ε₁ first rises through zero at 2.47 eV, but with an ε₂ of 6.2 that is too damped to count as a plasmon. The lowest zero that is sharp, or has little loss, is the plasmon at 11.72 eV.", "Up to 8 eV, the mean ε₂ of the transitions between bands has a local peak of 8.6 at 3.4 eV. It is already over 1 at 0.3 eV, the lowest energy that is looked at, so no onset is given. A clear window, in which it stays under 1 just above the plasmon, is looked for only where the plasmon lies under 5 eV.", "At 633 nm, depending on the polarisation, it reflects 73% across c and 76% along c, a contrast of 4 points by the unrounded values.", "Between 0.5 and 5 eV, a small sphere of it in water absorbs with its most prominent peak at 2.10 eV, where its cross-section for each volume is 58 μm² per μm³ and ε is −3.6 + 3.4i for the polarisation that absorbs most. By 5 eV that cross-section has risen further, to 74. The sphere's plasmon needs ε₁ near −3.5 and a small ε₂.", "From 3.71 eV to 3.90 eV, ε₁ is negative for one polarisation and positive for another, and that is the widest of several such stretches. But to count as hyperbolic it has to be larger in size than ε₂ in both, and no such range is 0.05 eV wide. Within that stretch it comes nearest at 3.80 eV, where ε is 0.44 + 7.6i across c and −0.08 + 7.8i along c."]}, "run_times": {"this_property": ["r²SCAN single point with independent-particle optics (8 atoms, 512 k-points, 61 empty bands, k·p interpolation between the k-points): 21 min on 4 vCPUs (AMD EPYC)."]}}